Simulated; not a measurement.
{"formula": "ScZr3Co2", "space_group": "Pmc2_1", "property": "magnetic ground state among collinear orders", "method": {"name": "r²SCAN", "program": "dft", "known_error": "On metals of V to Ni other than oxides and halides in our tests, it told rightly whether a magnet has a net moment or is an antiferromagnet in 82 of 96, made strong magnets' net moments 14% too large on average, and gave moments to 13 of 22 that have no magnetic order. Its competing phases and elements may have used any of our builds. Put on one zero, their energies agreed within 0.13 meV per atom in nine of ten, but about one magnetic run in fifty ended in another state."}, "notes": ["The moments are spins alone, and a site's is that within a sphere whose radius is about 0.4 of its atom's shortest bond.", "A label such as Zr1 counts that element's sites, in the structure's order.", "r²SCAN puts the magnetic metals Cr, Fe and Co too low in energy beside many of their compounds, so one that has been made can seem unstable, most of all where that element is among its competing phases.", "Plain r²SCAN's moments in the antiferromagnetic metals that we tested were about right where the measured ones are large, but 1 to 2 μB too high where those are about 2 μB or less. Plain r²SCAN also gives moments, small or large, to many metals that have no magnetic order."], "caution": "Some of these results are doubtful; see the notes after them.", "values": {"magnetic_order": "antiferromagnetic", "kind_of_order_is_decided_in_this_method": true, "net_moment_μB_per_formula_unit": 0.0, "site_moments_μB": {"Zr1": [0.04, -0.04], "Zr3": [0.04, -0.04], "Co1": [1.1, -1.1], "Co2": [0.97, -0.97]}, "list_of_orders": [{"order": "spins opposed in none of the Co1–Co1 pairs at 3.26 Å, none of the Co2–Co2 pairs at 4.16 Å, all of the Co1–Co1 pairs at 4.22 Å and none of the Co1–Co2 pairs at 4.57 Å", "energy_meV_per_magnetic_atom": -14.5}, {"order": "the ground state's order (spins opposed in none of the Co1–Co1 pairs at 3.26 Å, all of the Co2–Co2 pairs at 4.16 Å, all of the Co1–Co1 pairs at 4.22 Å and all of the Co1–Co2 pairs at 4.57 Å)", "energy_meV_per_magnetic_atom": -13.9}, {"order": "spins opposed in none of the Co1–Co1 pairs at 3.26 Å, none of the Co2–Co2 pairs at 4.16 Å, all of the Co1–Co1 pairs at 4.22 Å and half of the Co1–Co2 pairs at 4.57 Å", "energy_meV_per_magnetic_atom": -4.6}, {"order": "spins opposed in none of the Co1–Co1 pairs at 3.26 Å, none of the Co2–Co2 pairs at 4.16 Å, none of the Co1–Co1 pairs at 4.22 Å and all of the Co1–Co2 pairs at 4.57 Å", "energy_meV_per_magnetic_atom": 0}, {"order": "spins opposed in all of the Co1–Co1 pairs at 3.26 Å, all of the Co2–Co2 pairs at 4.16 Å, none of the Co1–Co1 pairs at 4.22 Å and half of the Co1–Co2 pairs at 4.57 Å (0.8 μB on Co)", "energy_meV_per_magnetic_atom": 32}]}, "structure": {"cell": {"a": 3.243, "b": 8.767, "c": 8.045}, "sites": [["Sc", "2a", 0, 0.075, 0], ["Zr", "2a", 0, 0.2811, 0.3509], ["Zr", "2b", 0.5, 0.2061, 0.6677], ["Zr", "2b", 0.5, 0.4427, 0.0217], ["Co", "2a", 0, 0.4275, 0.748], ["Co", "2b", 0.5, 0.065, 0.2754]], "relaxed_in": "r²SCAN", "starting_structure": "a calculated one from the Alexandria database"}, "ground_state": {"method": "r²SCAN", "program": "dft", "energy_above_hull_meV_per_atom": 106}, "notes_on_the_results": {"notes": ["By their coarse meshes of k-points, the list's energies can be several meV off.", "Spins are parallel out to 3.24 Å, and opposed in all of the Co2–Co2 pairs at 4.18 Å and in all of the Co1–Co1 pairs at 4.22 Å. The spins form alternating (101) layers, 1.5 Å apart.", "This is the lowest state found from 16 collinear starts. The list's distances and energies, per Co, are from rougher runs with fewer k-points, on the structure relaxed from parallel spins. With the two compared states relaxed and with the full k-points, this state lies 17.6 meV per Co below the state that parallel spins led to. The order that is lowest in the list ends 1.4 meV per Co above this one. Some spins of a parallel start turned over by themselves, so there is no relaxed parallel state to compare with. The list leaves out further states, from −1.8 up."]}}